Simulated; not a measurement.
{"material": "amorphous SiO₂/largely crystalline HfO₂ with an oxide layer of 75% Sr and 25% Nb", "family": "dipole layers between amorphous silica and largely crystalline hafnia", "design": {"dopant": "Nb", "codopant": "Sr", "share": 75}, "added_cations_1e14_per_cm2": {"Nb": 1.81, "Sr": 5.44}, "method": "Learned potentials made this structure. NEP89 quenched the two films, and PET-MAD relaxed them, and then, with every mass set to 25 u, melted the middle of the stack at 5000 K, held it at 3200 K for 4.5 ps, cooled it to 1400 K in 9 ps and then to 100 K, and relaxed it. r²SCAN at 500 eV (PAW, Γ point, dipole correction) then relaxed it for up to 12 steps, towards 0.12 eV/Å. Atoms tagged 0 stayed where the potentials put them, and those tagged 2 moved as one body. The undoped stacks' and crystalline oxides' values were calculated beforehand in the DFT code, with the same PAW files. A threshold shift is the vacuum step of a blank, which is the same stack with a layer of HfO₂, less this stack's.", "check_against_measurements": "This method missed its check: for six elements, differences between mean shifts were 0.32 V off, where 0.25 was allowed and predicting no change gives 0.44. That supports a large change's direction, and not its size. The other quantities are unchecked. No measured shift was compared for Nb. Measured with Sr alone, in other stacks: the most negative of five caps of unknown dose (Kirsch et al., Applied Physics Letters, 2008), whose shifts were 0.25 to 0.6 V in size (Sivasubramani et al., VLSI Symposium 2007).", "limits": "There is no silicon channel, gate metal or fixed charge, and the layer was put at the interface by hand. The potentials have no explicit long-range electrostatics. PET-MAD's energies favour large dipoles more than r²SCAN's do, so it probably exaggerates differences between layers. The slab's free faces can set its gap. The melt's height is fixed by an assumed volume for each oxide, which the added thickness mostly repeats.", "note": "This is one small glass. Its step scatters from glass to glass by 0.6 to 1.2 V, depending on the layer, so only the mean of many is a prediction. A state's shares are as the DFT code divides it among the atoms, and another division would give other shares.", "zero_of_the_shifts": "The blank only adds HfO₂ to HfO₂, which should shift nothing, yet its vacuum step lies 0.26 ± 0.05 V from that of the stack with no layer, for an unknown cause. So the zero of these shifts is unsure by about that much, and those from the blank were mostly more negative than the measured ones.", "threshold_shift_of_all_cells_V": {"mean": -0.974, "standard_error": 0.083, "cells": 128, "mean_from_the_stack_with_no_layer": -0.709}, "r2SCAN": {"vacuum_step_hafnia_less_silica_eV": -0.707, "slab_gap_eV": 3.235, "highest_filled_state_shares": {"O": 0.95, "Si": 0.01, "Hf": 0.01, "Sr": 0.02, "Nb": 0.0}, "lowest_empty_state_shares": {"O": 0.34, "Si": 0.0, "Hf": 0.08, "Sr": 0.0, "Nb": 0.57}, "threshold_shift_V": -0.92, "largest_force_left_eV_per_angstrom": 0.088, "dopants": {"Nb": {"effective_coordination_number": 4.21, "oxygen_bond_angstrom": 1.893, "share_of_its_oxygens_on_Si": 0.11, "share_of_its_oxygens_on_Hf": 0.67}, "Sr": {"effective_coordination_number": 4.97, "oxygen_bond_angstrom": 2.494, "share_of_its_oxygens_on_Si": 0.58, "share_of_its_oxygens_on_Hf": 0.46}}, "Si_O_Si_bridges": 42, "oxygens_on_one_Si": 12, "O_O_bonds": 0}, "structure_from_the_learned_potentials": {"cell_angstrom": [10.5, 10.5, 29.0], "elements": "O O O Si O Si Si Si O O O O O O Si O Si Si O O O O O O Si O Si O O Si Si Si O Si O O O Si Si O O O O O O O O Si O O O Si O Si O O O O O O Si O Si O Si O Si O Si O Si O O O O O O O Hf O O O O O O Hf Hf Hf O Hf O Hf O O Hf O O O O O O O O O O Hf O O Hf O O O O Hf O Hf Hf O O O O Hf O Hf O O Hf O O O Hf Hf O O Hf Hf Hf Hf O Hf Hf O O Hf O O O Sr Sr O Sr O O Sr Nb O Nb O O O Sr Sr O", "tags": "1010001111111110011110001100010101011111001110111010111000000010011100001121121121221222111112221212112112221122111122222121122111112122222122211111111111111111111", "positions_angstrom": [[5.178, 7.562, 12.535], [4.009, 0.845, 5.615], [0.882, 3.342, 12.462], [4.506, 9.771, 5.73], [3.148, 3.468, 6.082], [2.521, 4.906, 6.679], [4.657, 5.96, 8.917], [9.07, 3.014, 9.123], [3.09, 1.541, 15.923], [3.658, 2.793, 10.773], [7.82, 3.389, 10.081], [10.008, 9.89, 12.288], [10.256, 5.659, 11.245], [7.774, 8.455, 12.048], [3.98, 1.131, 14.623], [4.399, 2.02, 7.975], [7.486, 9.611, 5.921], [4.122, 1.655, 9.602], [4.211, 2.302, 13.486], [1.818, 4.984, 10.4], [7.926, 0.355, 10.947], [7.993, 0.663, 5.78], [10.472, 0.589, 6.164], [8.596, 8.468, 5.507], [6.359, 8.694, 12.824], [5.975, 3.274, 11.779], [9.773, 7.464, 6.063], [3.448, 8.718, 5.019], [9.188, 4.302, 8.192], [4.394, 3.278, 12.148], [3.411, 1.947, 6.678], [6.542, 4.214, 10.556], [0.634, 7.739, 5.173], [0.574, 4.118, 11.129], [2.069, 1.305, 7.336], [5.312, 0.635, 15.469], [8.051, 2.946, 17.989], [8.82, 9.53, 11.308], [1.194, 6.448, 10.828], [5.706, 1.489, 10.068], [2.666, 6.396, 5.971], [0.243, 10.16, 8.56], [9.235, 8.682, 9.996], [4.112, 6.473, 10.399], [1.743, 7.251, 12.097], [9.349, 5.873, 5.99], [5.933, 9.505, 9.786], [9.064, 4.624, 15.037], [1.134, 7.673, 9.683], [8.902, 1.745, 8.058], [3.292, 0.346, 9.884], [9.834, 4.478, 6.704], [5.639, 4.671, 9.233], [6.325, 0.213, 10.763], [10.359, 3.017, 10.099], [1.863, 9.152, 6.859], [10.144, 7.732, 7.64], [6.03, 9.548, 5.148], [9.42, 3.087, 5.898], [0.948, 4.583, 6.853], [9.185, 1.55, 6.458], [3.348, 5.159, 8.036], [4.985, 6.126, 11.76], [7.209, 9.273, 7.484], [2.166, 7.961, 5.744], [5.722, 10.11, 12.201], [10.468, 8.58, 8.961], [6.507, 5.663, 11.36], [1.078, 0.036, 7.22], [4.611, 9.432, 7.328], [5.838, 8.989, 8.282], [5.655, 7.423, 8.671], [5.264, 6.198, 18.606], [8.196, 7.956, 19.924], [1.569, 4.368, 23.929], [3.171, 10.336, 13.941], [8.352, 8.666, 17.278], [4.008, 0.859, 23.979], [1.563, 2.75, 19.852], [5.502, 2.351, 18.19], [1.604, 2.622, 21.972], [0.294, 2.828, 18.36], [1.568, 0.868, 23.925], [6.82, 7.863, 23.93], [0.82, 0.842, 20.277], [5.445, 4.362, 22.456], [0.197, 4.365, 22.453], [8.114, 6.111, 23.553], [0.33, 4.453, 20.272], [6.99, 2.534, 19.688], [8.716, 3.176, 14.442], [1.719, 6.005, 19.708], [3.386, 10.226, 19.194], [4.01, 4.361, 23.98], [5.445, 0.86, 22.457], [9.258, 0.864, 23.981], [3.033, 2.426, 18.513], [1.606, 9.613, 21.971], [7.969, 0.579, 15.922], [9.261, 4.363, 23.979], [9.815, 4.45, 16.487], [0.396, 7.81, 20.344], [9.577, 2.616, 22.163], [7.592, 5.362, 15.299], [5.123, 4.525, 16.646], [8.112, 9.611, 23.555], [9.582, 9.616, 22.166], [4.328, 2.611, 22.166], [6.925, 9.832, 19.909], [5.749, 0.877, 20.409], [6.855, 6.114, 21.97], [9.58, 6.114, 22.16], [2.648, 5.411, 17.943], [6.783, 9.627, 16.154], [2.818, 7.728, 19.465], [6.363, 6.034, 16.701], [8.11, 2.613, 23.556], [4.33, 9.61, 22.163], [6.856, 9.608, 21.972], [6.82, 4.365, 23.926], [1.57, 7.862, 23.923], [4.105, 0.924, 17.699], [1.606, 6.11, 21.967], [9.457, 4.317, 18.475], [5.802, 9.935, 18.085], [4.33, 6.111, 22.163], [0.194, 0.867, 22.456], [8.19, 0.781, 19.578], [5.62, 8.079, 20.204], [5.622, 4.265, 20.19], [1.635, 9.497, 19.868], [4.221, 4.214, 18.552], [9.262, 7.861, 23.976], [5.499, 7.815, 16.635], [0.197, 7.862, 22.451], [5.448, 7.86, 22.456], [2.861, 6.11, 23.552], [2.86, 2.612, 23.554], [4.01, 7.86, 23.98], [6.884, 6.015, 19.89], [2.862, 9.61, 23.554], [6.854, 2.611, 21.973], [6.817, 0.862, 23.926], [4.483, 8.237, 18.444], [7.896, 6.031, 18.09], [1.442, 7.943, 15.072], [8.107, 4.381, 20.083], [10.178, 1.595, 13.493], [6.791, 2.701, 15.837], [0.059, 6.287, 18.293], [3.126, 9.158, 11.46], [6.716, 8.753, 14.362], [3.284, 9.414, 16.88], [1.474, 5.518, 15.831], [9.51, 7.877, 18.565], [10.116, 5.545, 14.28], [2.063, 9.603, 15.445], [0.296, 9.279, 18.303], [0.605, 0.163, 15.51], [2.898, 4.386, 20.188], [10.098, 7.542, 13.266], [9.677, 0.888, 17.536], [4.183, 4.897, 12.518]]}, "structure_after_r2SCAN": {"cell_angstrom": [10.5, 10.5, 29.0], "elements": "O O O Si O Si Si Si O O O O O O Si O Si Si O O O O O O Si O Si O O Si Si Si O Si O O O Si Si O O O O O O O O Si O O O Si O Si O O O O O O Si O Si O Si O Si O Si O Si O O O O O O O Hf O O O O O O Hf Hf Hf O Hf O Hf O O Hf O O O O O O O O O O Hf O O Hf O O O O Hf O Hf Hf O O O O Hf O Hf O O Hf O O O Hf Hf O O Hf Hf Hf Hf O Hf Hf O O Hf O O O Sr Sr O Sr O O Sr Nb O Nb O O O Sr Sr O", "tags": "1010001111111110011110001100010101011111001110111010111000000010011100001121121121221222111112221212112112221122111122222121122111112122222122211111111111111111111", "positions_angstrom": [[5.09, 7.662, 12.441], [4.009, 0.845, 5.615], [0.694, 3.497, 12.525], [4.506, 9.771, 5.73], [3.148, 3.468, 6.082], [2.521, 4.906, 6.679], [4.644, 5.983, 8.888], [9.024, 3.021, 9.128], [2.62, 1.806, 15.704], [3.557, 2.92, 10.655], [7.769, 3.424, 10.077], [9.935, 10.042, 12.16], [10.181, 5.726, 11.129], [7.673, 8.605, 11.967], [3.526, 1.319, 14.452], [4.399, 2.02, 7.975], [7.486, 9.611, 5.921], [4.048, 1.718, 9.585], [3.931, 2.47, 13.354], [1.759, 4.983, 10.404], [7.84, 0.479, 10.865], [7.993, 0.663, 5.78], [10.472, 0.589, 6.164], [8.596, 8.468, 5.507], [6.256, 8.8, 12.751], [5.849, 3.355, 11.743], [9.773, 7.464, 6.063], [3.448, 8.718, 5.019], [9.188, 4.302, 8.192], [4.25, 3.412, 12.045], [3.411, 1.947, 6.678], [6.49, 4.266, 10.538], [0.634, 7.739, 5.173], [0.466, 4.181, 11.128], [2.069, 1.305, 7.336], [4.822, 0.793, 15.289], [7.497, 3.268, 17.754], [8.734, 9.659, 11.207], [1.162, 6.465, 10.798], [5.619, 1.576, 10.063], [2.666, 6.396, 5.971], [0.243, 10.16, 8.56], [9.168, 8.725, 9.954], [4.046, 6.506, 10.332], [1.69, 7.24, 12.088], [9.349, 5.873, 5.99], [5.902, 9.569, 9.753], [8.498, 4.883, 14.797], [1.105, 7.718, 9.686], [8.902, 1.745, 8.058], [3.219, 0.416, 9.885], [9.834, 4.478, 6.704], [5.633, 4.706, 9.189], [6.232, 0.294, 10.724], [10.291, 3.022, 10.134], [1.863, 9.152, 6.859], [10.144, 7.732, 7.64], [6.03, 9.548, 5.148], [9.42, 3.087, 5.898], [0.948, 4.583, 6.853], [9.185, 1.55, 6.458], [3.348, 5.159, 8.036], [4.923, 6.215, 11.696], [7.209, 9.273, 7.484], [2.166, 7.961, 5.744], [5.618, 10.219, 12.155], [10.432, 8.597, 8.957], [6.444, 5.729, 11.322], [1.078, 0.036, 7.22], [4.611, 9.432, 7.328], [5.838, 8.989, 8.282], [5.655, 7.423, 8.671], [4.705, 6.532, 18.34], [7.616, 8.266, 19.712], [0.957, 4.725, 23.669], [2.705, 10.548, 13.759], [7.801, 9.04, 17.141], [3.396, 1.216, 23.719], [0.992, 3.093, 19.59], [4.959, 2.68, 17.932], [0.992, 2.978, 21.713], [-0.237, 3.198, 18.077], [0.956, 1.224, 23.666], [6.209, 8.219, 23.67], [0.22, 1.197, 19.999], [4.834, 4.719, 22.196], [-0.414, 4.721, 22.194], [7.502, 6.468, 23.294], [-0.252, 4.792, 20.016], [6.413, 2.871, 19.444], [8.201, 3.416, 14.224], [1.144, 6.35, 19.448], [2.809, 10.584, 19.001], [3.399, 4.718, 23.72], [4.834, 1.217, 22.197], [8.647, 1.22, 23.722], [2.485, 2.762, 18.275], [0.994, 9.969, 21.712], [7.462, 0.894, 15.683], [8.65, 4.72, 23.719], [9.236, 4.785, 16.254], [-0.21, 8.166, 20.091], [8.965, 2.972, 21.904], [7.017, 5.604, 15.034], [4.561, 4.848, 16.397], [7.5, 9.967, 23.295], [8.97, 9.973, 21.906], [3.717, 2.967, 21.906], [6.342, 10.162, 19.668], [5.156, 1.22, 20.139], [6.244, 6.47, 21.71], [8.968, 6.47, 21.9], [2.09, 5.772, 17.685], [6.313, 9.921, 15.97], [2.233, 8.073, 19.237], [5.8, 6.354, 16.422], [7.499, 2.969, 23.297], [3.719, 9.966, 21.904], [6.245, 9.964, 21.713], [6.209, 4.722, 23.666], [0.958, 8.218, 23.663], [3.578, 1.232, 17.529], [0.995, 6.466, 21.707], [8.88, 4.656, 18.232], [5.234, 10.224, 17.864], [3.719, 6.467, 21.904], [-0.417, 1.223, 22.196], [7.606, 1.113, 19.346], [5.03, 8.41, 19.959], [5.035, 4.602, 19.925], [1.064, 9.854, 19.62], [3.656, 4.548, 18.302], [8.65, 8.218, 23.716], [4.928, 8.132, 16.361], [-0.414, 8.219, 22.191], [4.837, 8.217, 22.197], [2.25, 6.467, 23.292], [2.249, 2.969, 23.295], [3.399, 8.217, 23.72], [6.314, 6.366, 19.63], [2.25, 9.966, 23.294], [6.242, 2.968, 21.714], [6.206, 1.218, 23.666], [3.908, 8.528, 18.191], [7.324, 6.374, 17.825], [0.978, 8.177, 14.909], [7.526, 4.735, 19.842], [9.702, 1.808, 13.342], [6.226, 2.984, 15.579], [-0.513, 6.614, 18.056], [2.919, 9.273, 11.479], [6.561, 8.85, 14.294], [2.714, 9.709, 16.717], [0.978, 5.63, 15.552], [8.97, 8.203, 18.379], [9.573, 5.751, 14.02], [1.54, 9.859, 15.258], [-0.238, 9.6, 18.05], [0.1, 0.437, 15.328], [2.322, 4.745, 19.928], [9.929, 7.668, 13.006], [9.132, 1.226, 17.332], [4.09, 5.016, 12.454]]}, "run_times": ["melt and quench of 2 cells with the learned potential PET-MAD, 64 runs (163 atoms): 3,030 to 8,620 s each on 4 vCPUs (AMD EPYC, Intel Xeon).", "r²SCAN relaxation, 128 runs (163 atoms): 146 to 1,236 s each on 16 vCPUs (AMD EPYC, Intel Xeon).", "HSE06 single point, 4 runs (163 atoms): 432 to 804 s each on 16 vCPUs (AMD EPYC)."]}